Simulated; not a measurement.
{"formula": "Sc3Ni4Ge2Si2", "space_group": "Immm", "property": "electric field gradients and quadrupole couplings", "method": {"name": "r²SCAN", "program": "our DFT code", "known_error": "In our tests on 74 crystals, 83 quadrupole couplings of various elements lay typically 10% from the measured ones, and within 25% four times in five, though small ones can be far off."}, "notes": ["The gradients are for atoms at rest. Vzz is the tensor's principal value of largest size. A coupling is the size of eQVzz/h, for the isotope's tabulated quadrupole moment Q (Stone, IAEA, INDC(NDS)-0833, 2021). A site's number counts its element's sites in the structure's order.", "The gradient at Ni is less sure than the known error says. In our repeats of gradients over 0.3 × 10²¹ V/m² that passed our other checks, our DFT code's and VASP's sizes differed by over a quarter at 17 of 48 sites of Ni and 12 of 44 of Ir, against 4% of all others."], "caution": "Some of these results are doubtful; see the notes after them.", "values": {"sites": {"Sc1": {"Vzz_1e21_V_per_m2": -0.96, "asymmetry": 0.66, "Vzz_axis": "along b", "isotope": "45Sc", "quadrupole_coupling_size_MHz": 5.09, "highest_NQR_line_MHz": 1.04}, "Sc2": {"Vzz_1e21_V_per_m2": -1.56, "asymmetry": 0.73, "Vzz_axis": "along c", "isotope": "45Sc", "quadrupole_coupling_size_MHz": 8.31, "highest_NQR_line_MHz": 1.68}, "Ni": {"Vzz_1e21_V_per_m2": -2.73, "asymmetry": 0.48, "isotope": "61Ni", "quadrupole_coupling_size_MHz": 10.7, "highest_NQR_line_MHz": 5.55}, "Ge": {"Vzz_1e21_V_per_m2": 9.51, "asymmetry": 0.18, "isotope": "73Ge", "quadrupole_coupling_size_MHz": 45.1, "highest_NQR_line_MHz": 7.5}, "Si": {"Vzz_1e21_V_per_m2": 2.27, "asymmetry": 0.92}}}, "structure": {"cell": {"a": 3.832, "b": 6.484, "c": 12.781}, "sites": [["Sc", "2a", 0, 0, 0], ["Sc", "4j", 0.5, 0, 0.3726], ["Ni", "8l", 0, 0.3038, 0.3184], ["Ge", "4h", 0, 0.1966, 0.5], ["Si", "4i", 0, 0, 0.2193]], "relaxed_in": "r²SCAN", "starting_structure": "a calculated one from the Open Quantum Materials Database"}, "ground_state": {"method": "r²SCAN", "program": "our DFT code", "energy_above_hull_meV_per_atom": 0, "magnetic_order": "none"}, "notes_on_the_results": {"notes": ["At Ni, Ge and Si, a coarser mesh of k-points may change the gradient by up to a quarter, or by 0.04 × 10²¹ V/m² where it is small.", "Where the asymmetry is near 1, Vzz's sign and axis say little."]}, "run_times": {"this_property": ["Our DFT code, r²SCAN single point with electric field gradients, 2 runs (11 atoms): 11 s (648 k-points) and 16 s (1,280 k-points) on 16 vCPUs (AMD EPYC)."]}}